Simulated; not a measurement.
{"material": "amorphous SiO₂/largely crystalline HfO₂ with an oxide layer of 75% Mg and 25% V", "family": "dipole layers between amorphous silica and largely crystalline hafnia", "design": {"dopant": "V", "codopant": "Mg", "share": 75}, "added_cations_1e14_per_cm2": {"Mg": 5.44, "V": 1.81}, "method": "Learned potentials made this structure. NEP89 quenched the two films, and PET-MAD relaxed them, and then, with every mass set to 25 u, melted the middle of the stack at 5000 K, held it at 3200 K for 4.5 ps, cooled it to 1400 K in 9 ps and then to 100 K, and relaxed it. r²SCAN at 500 eV (PAW, Γ point, dipole correction) then relaxed it for up to 12 steps, towards 0.12 eV/Å. Atoms tagged 0 stayed where the potentials put them, and those tagged 2 moved as one body. The undoped stacks' and crystalline oxides' values were calculated beforehand in the DFT code, with the same PAW files. A threshold shift is the vacuum step of a blank, which is the same stack with a layer of HfO₂, less this stack's.", "check_against_measurements": "This method missed its check: for six elements, differences between mean shifts were 0.32 V off, where 0.25 was allowed and predicting no change gives 0.44. That supports a large change's direction, and not its size. The other quantities are unchecked. No measured shift was compared for V.", "limits": "There is no silicon channel, gate metal or fixed charge, and the layer was put at the interface by hand. The potentials have no explicit long-range electrostatics. PET-MAD's energies favour large dipoles more than r²SCAN's do, so it probably exaggerates differences between layers. The slab's free faces can set its gap. The melt's height is fixed by an assumed volume for each oxide, which the added thickness mostly repeats.", "note": "This is one small glass. Its step scatters from glass to glass by 0.6 to 1.2 V, depending on the layer, so only the mean of many is a prediction. A state's shares are as the DFT code divides it among the atoms, and another division would give other shares.", "zero_of_the_shifts": "The blank only adds HfO₂ to HfO₂, which should shift nothing, yet its vacuum step lies 0.26 ± 0.05 V from that of the stack with no layer, for an unknown cause. So the zero of these shifts is unsure by about that much, and those from the blank were mostly more negative than the measured ones.", "threshold_shift_of_all_cells_V": {"mean": -0.298, "standard_error": 0.081, "cells": 127, "mean_from_the_stack_with_no_layer": -0.029}, "r2SCAN": {"vacuum_step_hafnia_less_silica_eV": -1.686, "slab_gap_eV": 1.354, "highest_filled_state_shares": {"O": 0.94, "Si": 0.04, "Hf": 0.0, "Mg": 0.01, "V": 0.0}, "lowest_empty_state_shares": {"O": 0.24, "Si": 0.0, "Hf": 0.03, "Mg": 0.0, "V": 0.73}, "threshold_shift_V": 0.186, "largest_force_left_eV_per_angstrom": 0.116, "dopants": {"Mg": {"effective_coordination_number": 4.55, "oxygen_bond_angstrom": 2.056, "share_of_its_oxygens_on_Si": 0.52, "share_of_its_oxygens_on_Hf": 0.52}, "V": {"effective_coordination_number": 3.86, "oxygen_bond_angstrom": 1.757, "share_of_its_oxygens_on_Si": 0.0, "share_of_its_oxygens_on_Hf": 0.8}}, "Si_O_Si_bridges": 43, "oxygens_on_one_Si": 10, "O_O_bonds": 0}, "structure_from_the_learned_potentials": {"cell_angstrom": [10.5, 10.5, 28.0], "elements": "O Si O O O O Si O O O Si O O O Si O O Si O Si O Si O O O Si O Si Si O Si Si O O O O Si O O O O O Si O O O O O Si Si Si Si O O O O O O O O Si O O Si Si Si O O Si O Si O O Hf O Hf Hf Hf Hf O Hf O Hf Hf O O Hf O Hf O Hf O Hf O O Hf O O O Hf O Hf O O O O O O O O O O Hf O O O O O O O O O O O Hf Hf Hf O Hf O O Hf O O O O Hf O Hf O Hf O O O Mg Mg O O O O V O O V O O O O Mg Mg Mg Mg O", "tags": "0101000010011010010001010111010000100011110111101101010110111110100100111122112212211212121122221111122122211221212221111222122111121211122221211111111111111111111", "positions_angstrom": [[2.121, 7.28, 5.034], [6.41, 9.226, 9.677], [10.264, 1.556, 7.77], [3.095, 2.644, 11.745], [2.691, 8.242, 7.524], [8.355, 8.876, 6.589], [4.831, 10.38, 5.918], [0.05, 10.174, 5.809], [5.846, 1.823, 11.592], [6.27, 8.581, 8.157], [0.687, 0.964, 6.546], [2.288, 9.306, 11.179], [1.557, 2.446, 9.572], [10.127, 7.461, 5.406], [1.744, 8.527, 12.515], [0.096, 8.623, 7.821], [5.405, 4.219, 6.184], [5.223, 5.544, 10.045], [1.073, 3.748, 7.374], [0.381, 2.865, 8.529], [3.674, 9.359, 5.34], [9.438, 3.49, 10.92], [3.021, 3.514, 5.511], [7.377, 8.555, 10.712], [0.8, 4.905, 5.051], [4.704, 2.969, 11.868], [4.93, 2.888, 13.527], [4.104, 9.712, 13.834], [0.868, 6.426, 5.618], [8.191, 6.94, 12.85], [1.425, 3.586, 5.799], [3.498, 0.993, 8.141], [4.831, 1.484, 5.444], [4.603, 10.494, 7.511], [6.893, 0.341, 9.717], [6.742, 6.724, 6.427], [9.913, 8.779, 6.359], [4.023, 2.496, 7.743], [3.445, 0.714, 9.739], [1.954, 4.776, 10.703], [7.731, 0.36, 12.439], [6.632, 6.028, 10.661], [6.857, 8.356, 6.671], [3.92, 6.452, 10.484], [1.712, 6.95, 12.118], [9.81, 3.726, 9.353], [4.508, 4.724, 15.404], [1.055, 6.288, 7.237], [2.315, 6.332, 10.734], [4.078, 3.219, 14.947], [1.317, 7.613, 8.127], [7.537, 5.679, 12.005], [0.813, 2.128, 5.396], [8.858, 4.836, 11.523], [2.126, 0.716, 7.288], [5.707, 9.502, 14.007], [4.015, 0.1, 12.448], [6.137, 9.443, 5.675], [4.93, 4.079, 10.726], [1.473, 7.15, 9.631], [3.68, 10.091, 10.887], [8.367, 2.29, 10.875], [0.316, 3.032, 11.731], [5.452, 5.758, 6.798], [7.261, 1.151, 11.064], [3.242, 7.932, 6.006], [4.287, 6.706, 6.191], [4.888, 9.191, 10.345], [4.372, 2.923, 6.2], [5.309, 5.519, 8.404], [1.78, 3.208, 10.989], [6.599, 4.821, 12.94], [7.437, 2.212, 17.789], [4.276, 5.85, 17.511], [2.478, 3.382, 20.944], [4.228, 4.796, 21.43], [9.132, 7.298, 14.742], [9.576, 3.633, 18.812], [4.228, 10.043, 21.444], [5.982, 5.908, 21.15], [5.895, 8.612, 18.803], [9.477, 3.378, 20.948], [0.728, 4.794, 21.43], [0.899, 6.016, 16.977], [1.962, 1.853, 17.13], [2.478, 0.656, 21.148], [9.25, 8.654, 18.714], [4.227, 8.67, 22.915], [2.492, 8.371, 18.831], [7.724, 3.421, 22.903], [0.788, 2.853, 15.525], [4.71, 2.061, 15.911], [9.479, 2.128, 22.532], [2.477, 8.63, 20.96], [4.224, 3.424, 22.901], [0.729, 10.042, 21.444], [7.784, 6.066, 15.482], [0.62, 7.472, 18.517], [9.837, 2.668, 17.066], [7.622, 6.109, 17.54], [7.673, 9.819, 19.295], [7.73, 4.794, 21.434], [0.728, 6.228, 22.961], [7.699, 7.318, 19.134], [4.228, 0.985, 22.96], [5.975, 3.384, 20.946], [5.976, 8.631, 20.96], [0.824, 4.505, 19.307], [6.059, 4.707, 17.443], [0.729, 0.984, 22.962], [0.731, 3.422, 22.901], [8.57, 8.052, 16.857], [2.478, 7.375, 22.539], [2.481, 4.652, 17.342], [7.734, 6.228, 22.964], [9.478, 0.651, 21.152], [5.98, 0.656, 21.15], [2.762, 7.229, 16.937], [9.524, 5.361, 17.689], [4.264, 2.047, 18.592], [0.785, 9.83, 19.377], [9.479, 5.906, 21.146], [9.476, 8.628, 20.959], [4.228, 6.229, 22.959], [5.982, 3.239, 18.796], [7.727, 10.042, 21.446], [5.978, 2.132, 22.531], [5.846, 7.245, 17.187], [2.485, 3.231, 18.796], [7.732, 4.431, 19.319], [0.381, 4.732, 15.489], [2.479, 2.132, 22.53], [4.139, 9.796, 19.238], [2.477, 5.908, 21.145], [0.659, 1.942, 19.184], [0.478, 9.198, 13.22], [4.052, 0.554, 17.121], [7.728, 0.983, 22.965], [9.48, 7.374, 22.539], [0.728, 8.669, 22.915], [5.98, 7.377, 22.541], [4.214, 4.514, 19.236], [7.723, 8.668, 22.917], [4.174, 7.219, 19.071], [2.123, 8.639, 15.594], [6.977, 9.339, 15.78], [8.388, 9.046, 14.364], [5.676, 9.91, 17.178], [7.608, 3.326, 15.334], [3.472, 10.249, 15.227], [8.236, 2.079, 16.148], [3.015, 8.475, 13.634], [9.883, 1.65, 14.769], [0.8, 0.57, 18.081], [2.221, 9.882, 17.392], [0.497, 7.424, 15.542], [2.536, 2.966, 14.615], [9.9, 10.472, 17.426], [9.499, 0.045, 13.679], [6.281, 1.136, 13.742], [7.362, 8.792, 12.594], [6.418, 4.853, 14.794], [7.415, 0.772, 15.399]]}, "structure_after_r2SCAN": {"cell_angstrom": [10.5, 10.5, 28.0], "elements": "O Si O O O O Si O O O Si O O O Si O O Si O Si O Si O O O Si O Si Si O Si Si O O O O Si O O O O O Si O O O O O Si Si Si Si O O O O O O O O Si O O Si Si Si O O Si O Si O O Hf O Hf Hf Hf Hf O Hf O Hf Hf O O Hf O Hf O Hf O Hf O O Hf O O O Hf O Hf O O O O O O O O O O Hf O O O O O O O O O O O Hf Hf Hf O Hf O O Hf O O O O Hf O Hf O Hf O O O Mg Mg O O O O V O O V O O O O Mg Mg Mg Mg O", "tags": "0101000010011010010001010111010000100011110111101101010110111110100100111122112212211212121122221111122122211221212221111222122111121211122221211111111111111111111", "positions_angstrom": [[2.121, 7.28, 5.034], [6.456, 9.246, 9.637], [10.264, 1.556, 7.77], [3.066, 2.661, 11.726], [2.691, 8.242, 7.524], [8.355, 8.876, 6.589], [4.831, 10.38, 5.918], [0.05, 10.174, 5.809], [5.8, 1.85, 11.516], [6.27, 8.581, 8.157], [0.687, 0.964, 6.546], [2.323, 9.243, 11.1], [1.527, 2.415, 9.587], [10.127, 7.461, 5.406], [1.755, 8.507, 12.442], [0.096, 8.623, 7.821], [5.405, 4.219, 6.184], [5.122, 5.551, 10.013], [1.073, 3.748, 7.374], [0.381, 2.865, 8.529], [3.674, 9.359, 5.34], [9.404, 3.497, 10.891], [3.021, 3.514, 5.511], [7.488, 8.582, 10.604], [0.8, 4.905, 5.051], [4.677, 3.004, 11.838], [4.837, 2.788, 13.519], [4.022, 9.656, 13.769], [0.868, 6.426, 5.618], [7.921, 6.861, 12.792], [1.425, 3.586, 5.799], [3.498, 0.993, 8.141], [4.831, 1.484, 5.444], [4.603, 10.494, 7.511], [6.858, 0.374, 9.626], [6.742, 6.724, 6.427], [9.913, 8.779, 6.359], [4.023, 2.496, 7.743], [3.46, 0.7, 9.732], [1.876, 4.765, 10.674], [7.627, 0.333, 12.326], [6.512, 6.069, 10.635], [6.857, 8.356, 6.671], [3.832, 6.46, 10.472], [1.601, 6.934, 12.089], [9.807, 3.74, 9.338], [4.174, 4.727, 15.134], [1.055, 6.288, 7.237], [2.229, 6.316, 10.719], [3.842, 3.16, 14.845], [1.317, 7.613, 8.127], [7.398, 5.583, 11.923], [0.813, 2.128, 5.396], [8.779, 4.836, 11.471], [2.126, 0.716, 7.288], [5.613, 9.413, 13.912], [3.975, 0.097, 12.411], [6.137, 9.443, 5.675], [4.826, 4.077, 10.643], [1.405, 7.148, 9.627], [3.703, 10.068, 10.855], [8.342, 2.294, 10.825], [0.266, 3.04, 11.734], [5.452, 5.758, 6.798], [7.215, 1.176, 10.976], [3.242, 7.932, 6.006], [4.287, 6.706, 6.191], [4.966, 9.194, 10.394], [4.372, 2.923, 6.2], [5.309, 5.519, 8.404], [1.739, 3.201, 10.991], [6.463, 4.598, 12.745], [7.38, 2.302, 17.636], [3.897, 5.785, 17.214], [2.072, 3.342, 20.622], [3.823, 4.756, 21.108], [8.788, 7.212, 14.672], [9.111, 3.529, 18.503], [3.822, 10.003, 21.121], [5.577, 5.868, 20.827], [5.519, 8.529, 18.51], [9.071, 3.338, 20.626], [0.322, 4.753, 21.108], [0.538, 5.882, 16.761], [1.689, 1.746, 16.898], [2.072, 0.616, 20.825], [8.886, 8.642, 18.447], [3.821, 8.629, 22.593], [2.07, 8.287, 18.523], [7.318, 3.38, 22.58], [0.566, 2.844, 15.245], [4.43, 2.163, 15.993], [9.073, 2.087, 22.21], [2.072, 8.59, 20.638], [3.819, 3.384, 22.578], [0.324, 10.002, 21.121], [7.375, 5.986, 15.303], [0.217, 7.366, 18.261], [9.73, 2.575, 16.822], [7.216, 6.007, 17.338], [7.3, 9.793, 18.992], [7.324, 4.754, 21.111], [0.322, 6.188, 22.638], [7.322, 7.294, 18.874], [3.823, 0.945, 22.638], [5.57, 3.344, 20.624], [5.57, 8.591, 20.638], [0.433, 4.414, 18.96], [5.685, 4.596, 17.124], [0.323, 0.944, 22.64], [0.325, 3.382, 22.578], [8.164, 8.011, 16.606], [2.073, 7.335, 22.217], [2.115, 4.508, 16.998], [7.328, 6.188, 22.641], [9.072, 0.611, 20.83], [5.575, 0.616, 20.827], [2.37, 7.138, 16.677], [9.118, 5.238, 17.37], [3.907, 1.953, 18.495], [0.355, 9.755, 19.048], [9.074, 5.866, 20.823], [9.071, 8.587, 20.636], [3.822, 6.189, 22.637], [5.618, 3.142, 18.458], [7.321, 10.001, 21.123], [5.573, 2.092, 22.208], [5.463, 7.144, 16.959], [2.12, 3.152, 18.519], [7.302, 4.455, 19.024], [0.057, 4.686, 15.169], [2.073, 2.092, 22.207], [3.716, 9.754, 18.897], [2.071, 5.868, 20.822], [0.312, 1.813, 18.957], [0.613, 9.286, 13.254], [3.701, 0.465, 17.008], [7.323, 0.942, 22.643], [9.074, 7.334, 22.217], [0.323, 8.629, 22.593], [5.574, 7.337, 22.219], [3.835, 4.462, 18.908], [7.318, 8.628, 22.594], [3.768, 7.17, 18.796], [1.726, 8.619, 15.306], [6.812, 9.358, 15.618], [8.281, 9.031, 14.174], [5.382, 9.864, 16.95], [7.5, 3.304, 15.143], [3.306, 10.266, 15.067], [8.119, 2.025, 15.888], [3.027, 8.37, 13.532], [9.634, 1.604, 14.552], [0.409, 0.55, 17.767], [1.798, 9.794, 17.074], [0.148, 7.336, 15.366], [2.342, 2.838, 14.402], [9.482, 10.441, 17.119], [9.429, -0.043, 13.483], [6.129, 1.06, 13.535], [7.213, 8.744, 12.468], [6.128, 4.709, 14.597], [7.144, 0.779, 15.257]]}, "run_times": ["melt and quench of 2 cells with the learned potential PET-MAD, 64 runs (163 atoms): 3,228 to 6,364 s each on 4 vCPUs (AMD EPYC, Intel Xeon).", "r²SCAN relaxation, 128 runs (163 atoms): 107 to 753 s each on 16 vCPUs (AMD EPYC, Intel Xeon).", "HSE06 single point, 4 runs (163 atoms): 547 to 902 s each on 16 vCPUs (AMD EPYC, Intel Xeon)."]}